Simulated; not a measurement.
{"formula": "Li2NiP2S6", "space_group": "P312", "property": "effective masses", "method": {"name": "r²SCAN without spin–orbit coupling or phonons, as the bare bands' conductivity masses, averaged over each edge's carriers at 300 K", "program": "The DFT code and BoltzTraP2 26.3.1"}, "notes": ["A carrier's mass is the harmonic mean over directions.", "The distance to the next band is the least at one k-point, among the states within 0.1 eV of the edge.", "The moments are held in their order, which a real crystal may have lost at 300 K. Another order, even of nearly the same energy, can halve or double a heavy mass.", "Values are capped at 50 mₑ. A heavier mass is only rough, and the interpolation's noise can make it far too light.", "The remaining notes are on the crystal's structure and ground state.", "r²SCAN can choose the wrong magnetic order, or give one to a crystal that really has none."], "caution": "Some of these results are doubtful; see the notes after them.", "structure": {"cell": {"a": 5.959, "c": 6.72}, "sites": [["Li", "1a", 0, 0, 0], ["Li", "1d", "1/3", "2/3", 0.5], ["Ni", "1b", 0, 0, 0.5], ["P", "2i", "2/3", "1/3", 0.3359], ["S", "6l", 0.3269, 0.0089, 0.2671]], "relaxed_in": "r²SCAN", "starting_structure": "a calculated one from the Alexandria database"}, "values": {"electron_mass_mₑ": 17, "electron_masses_by_direction_mₑ": {"in the ab plane": 12, "along c": "over 50"}, "electron_density_of_states_mass_mₑ": 20, "effective_density_of_conduction_states_at_300_K_per_cm3": 2.2e+21, "distance_to_the_next_conduction_band_of_its_spin_eV": 0.14, "hole_mass_mₑ": 1.3, "hole_masses_by_direction_mₑ": {"in the ab plane": 0.88, "along c": "over 50"}, "hole_density_of_states_mass_mₑ": 2.8, "effective_density_of_valence_states_at_300_K_per_cm3": 1.2e+20, "distance_to_the_next_valence_band_of_its_spin_eV": 0.25}, "ground_state": {"method": "r²SCAN", "program": "dft", "energy_above_hull_meV_per_atom": 7, "magnetic_order": "antiferromagnetic"}, "notes_on_the_results": {"notes": ["Electrons: 11.6 mₑ in the ab plane and 190 along c, with a harmonic mean of 16.9. Their density-of-states mass, with all bands and valleys, is 19.9 mₑ. At the edge's own wavevector, the next band of its spin lies 0.19 eV higher. Among the states within 0.1 eV of the edge, that vertical distance falls to about 0.14 eV.", "Holes: 0.88 mₑ in the ab plane and 190 along c, with a harmonic mean of 1.32. Their density-of-states mass, with all bands and valleys, is 2.76 mₑ. At the edge's own wavevector, the next band of its spin lies 0.42 eV lower. Among the states within 0.1 eV of the edge, that vertical distance falls to about 0.25 eV.", "The gap of these bands, 1.57 eV, is well under HSE06's, 2.81, but HSE06 can overstate the gaps of such compounds, so either may be the nearer.", "The magnetic cell is twice as large as the crystal's primitive cell. That folds the bands, so the next band can be the same one, brought from another wavevector.", "The remaining notes are on the crystal's structure and ground state.", "Without a U, the gap in r²SCAN of a compound with moments on an open d shell can be several times too narrow."], "on_the_method": {"known_error": "We have no test on magnets or on bands as narrow as its electrons', whose masses depend strongly on the functional, and whose real carriers often hop as small polarons."}}, "run_times": {"this_property": ["r²SCAN single point with band energies, 6 runs (22 atoms, 147 k-points, spin-polarised): from 13 s (bands at 2 k-points) to 2.2 min (bands at 320 k-points) on 16 vCPUs (Intel Xeon), summing to 6.5 min.", "BoltzTraP2, band interpolation and Boltzmann transport (22 atoms, 10 bands, 294 irreducible k-points): 4 s on 4 vCPUs (AMD EPYC).", "Together these used 1.7 vCPU-hours."]}}